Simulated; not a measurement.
{"series": "Capture at the levels of Mg_Si in silicon", "what_changes": "the charge", "about": "These values are gathered from the members' own records, and the series may have further members that aren't given here. A pair of members is compared in the methods that have both. The methods disagree on it if two put it in opposite orders, each by more than any stated margin, and it's otherwise too close to tell if one is within that margin. Signs are counted likewise. A percentage is null where the mean size is within the margin. Agreement between methods doesn't show that they're right.", "quantities": [{"quantity": "the level above the valence band, in eV", "methods_and_checks": ["DFT, in supercells of 120 to 224 sites, with the screened hybrid HSE06, r²SCAN with 1/ε∞ of exact exchange (DD-r²SCAN), the middle-range hybrid HISS and plain r²SCAN. Each has its own band edges and its own curves, along the line between the two charges' minima. A small v is a vacancy. HSE06's levels passed their lab check, missing 55 measured ones, mostly in Si, Ge and GaN, by 0.13 eV on average (10% of the gap), while HISS's and r²SCAN's failed it. HSE06's differences within a host missed by 0.14 eV, nearly their own mean size, its only three in oxides were about 0.4 eV too shallow, and no gate oxide or silicon nitride was checked."], "members": [{"member": "(+1/0)", "note": "Its own record has further notes. It's outside the gap in r²SCAN.", "HSE06": 0.2, "DD-r²SCAN": 0.19, "HISS": 0.35, "r²SCAN": 0.0}, {"member": "(0/-1)", "note": "Its own record has further notes.", "HSE06": 0.46, "DD-r²SCAN": 0.45, "r²SCAN": 0.33}, {"member": "(-1/-2)", "HSE06": 0.78, "DD-r²SCAN": 0.78, "r²SCAN": 0.59}]}, {"quantity": "the mean of the two charges' relaxation energies, in eV", "methods_and_checks": ["DFT, in supercells of 120 to 224 sites, with the screened hybrid HSE06, r²SCAN with 1/ε∞ of exact exchange (DD-r²SCAN), the middle-range hybrid HISS and plain r²SCAN. Each has its own band edges and its own curves, along the line between the two charges' minima. A small v is a vacancy. These missed their lab check: 20 in HSE06, mostly in GaN, were too large by 0.17 eV on average (53% of their mean), as an offset and not a factor, though changes within a host were good to 28%."], "members": [{"member": "(+1/0)", "note": "Its own record has further notes.", "HSE06": 0.14, "DD-r²SCAN": 0.13, "HISS": 0.18, "r²SCAN": 0.04}, {"member": "(0/-1)", "note": "Its own record has further notes.", "HSE06": 0.14, "DD-r²SCAN": 0.12, "HISS": 0.17, "r²SCAN": 0.06}, {"member": "(-1/-2)", "note": "r²SCAN's rests on an extended curve.", "HSE06": 0.16, "DD-r²SCAN": 0.14, "HISS": 0.19}]}, {"quantity": "the classical barrier to capturing an electron, in eV, where the level is in the gap and the curves give one under 2.5", "methods_and_checks": ["DFT, in supercells of 120 to 224 sites, with the screened hybrid HSE06, r²SCAN with 1/ε∞ of exact exchange (DD-r²SCAN), the middle-range hybrid HISS and plain r²SCAN. Each has its own band edges and its own curves, along the line between the two charges' minima. A small v is a vacancy. These missed their lab check: half of 16 in HSE06 were 0.12 to 2.3 eV where the measured activation energy is under 0.09, so a high one doesn't show that the real capture is slow."], "members": [{"member": "(+1/0)", "note": "Its own record has further notes. HSE06's, DD-r²SCAN's and HISS's rest on an extended curve."}, {"member": "(0/-1)", "note": "Its own record has further notes. HSE06's is 0.4 to 0.8, by where the extension begins. In HSE06 the range of the electron's barrier includes an extension from a point at which two orbitals seem to mix, which tends to be too high."}, {"member": "(-1/-2)", "note": "r²SCAN's rests on an extended curve.", "HSE06": 0.06, "DD-r²SCAN": 0.08, "HISS": 0.08, "r²SCAN": 0.01}]}, {"quantity": "the classical barrier to capturing a hole, in eV, where the level is in the gap and the curves give one under 2.5"}]}